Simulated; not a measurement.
{"formula": "YB6", "space_group": "Pm-3m", "property": "sound speeds, the Debye temperature, and rough estimates of the thermal conductivity", "method": {"name": "Christoffel's equation for sound, starting from the crystal as relaxed in MS2", "program": "VASP 6.6.1", "run_in": "MS2", "by_quantity": ["Debye temperature, longitudinal speed of sound, transverse speed of sound: MS2, from the elastic constants"], "in_general": "The elastic constants, from strained cells in the ground state's own method, give the speeds and the Debye temperature. Cahill's model gives the conductivity of a glass, and Slack's formula a rough one for the crystal, with no scattering calculated and the anharmonicity guessed from Poisson's ratio. In our test on 51 measured crystals, with r²SCAN's elastic constants, Slack's was typically off by a factor of 2.6, either way. The ground state's own program gives the stresses. Our own scripts fit the elastic constants to them, and apply the published formulas."}, "values": {"longitudinal_sound_speed_of_a_polycrystal_in_km/s": 8.83, "shear_sound_speed_of_a_polycrystal_in_km/s": 4.72, "Debye_mean_of_the_sound_speeds_in_km/s": 4.75, "highest_sound_speed_in_any_direction_in_km/s": 11.4, "lowest_sound_speed_in_any_direction_in_km/s": 3.08, "acoustic_impedance_of_a_polycrystal_in_MRayl": 33.2, "Debye_temperature_from_the_elastic_constants_in_K": 662, "least_lattice_thermal_conductivity_at_300_K_by_Cahill's_model_in_W/(m_K)": 1.56, "lattice_thermal_conductivity_at_300_K_by_Slack's_formula_in_W/(m_K)": null}, "structure": {"cell": {"a": 4.082}, "sites": [["Y", "1a", 0, 0, 0], ["B", "6f", 0.1991, 0.5, 0.5]], "relaxed_in": "MS2", "starting_structure": "a calculated one from the Materials Project"}, "notes_on_the_results": {"notes": ["Sound, from the elastic constants by VASP's MS2: in a polycrystal 8.83 km/s lengthwise and 4.72 in shear, from a bulk modulus of 181 GPa, a shear modulus of 83.7 GPa and a density of 3.75 g/cm³. Its acoustic impedance is 33.2 MRayl.", "The three waves' speeds in km/s are 11.40, 3.08 and 3.08 along a. Over all directions they range from 3.08 to 11.40.", "Debye temperature: 662 K, from a mean speed of 4.75 km/s, which is over the single crystal's directions and weights the slowest waves most.", "Cahill's model gives 1.56 W/(m K) at 300 K for the conductivity that its lattice would have as a glass, which is roughly the least that it could have.", "In MS2 it is a metal, whose electrons carry and scatter heat, so Slack's estimate is left out."]}, "run_times": {"this_calculation": ["The learned potential PET-OMat, finite-difference Hessian to precondition DFT's relaxation, 2 runs (7 atoms): 14 s each on 4 vCPUs (AMD EPYC).", "VASP, MS2 relaxation in a fixed cell for the elastic constants, 2 runs (7 atoms, 17×17×17 k-mesh, 3 steps): 6.3 to 7.0 min each on 16 vCPUs.", "Together these used 3.6 vCPU-hours."]}}